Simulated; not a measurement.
{"formula": "Hf3Ni2Rh", "space_group": "Cmmm", "property": "orbital make-up of the electronic states", "method": {"name": "r²SCAN, with Löwdin's projections of the states", "program": "our DFT code", "known_error": "In our tests on 61 crystals, our DFT code and VASP agreed within 0.05 eV on a centre and 1 point on a share nine times in ten, but another choice of orbitals often changes a share by 10 to 60% of itself, and typically moves a centre by 0.1 eV, or by 0.3 for an early metal's d and 0.7 for a metal's p."}, "notes": ["Our DFT code projects the states on free atoms' orbitals, made orthogonal by Löwdin's method, and our own script averages over energy, so counts and shares are approximate.", "A shell's centre is the mean energy of the middle 80% of its filled states, over all its element's atoms, and its marks are the means around their 10% and 90% points. Its count includes its share of the bonds, so a formally empty shell has one too.", "Energies are from the Fermi level, and states are counted down to −12 eV, or −17 for Hf 5d. A shell may have gaps between its marks, so its centre is a mean and needn't be a level. Weight in a distant band can pull a mark far out, and the centre too.", "Densities of states are of both spins, and are converged to about 5%, except beside narrow peaks and in dips. Those at the Fermi level are averaged over about 0.1 eV, so beside a steep edge they take in its tail.", "The rest of the states lies in shells that aren't named, such as most elements' outer s, or in no orbital, as between the atoms. Most metals' empty p shells aren't projected on, so their neighbours' counts and shares take in part of that weight.", "These states are calculated without spin–orbit coupling, which would split Hf 5d."], "values": {"filled_shells": {"Hf 5d": {"electrons_per_atom": 3.0, "centre_eV": -2.87, "lower_mark_eV": -4.9, "upper_mark_eV": -0.5}, "Ni 3d": {"electrons_per_atom": 8.8, "centre_eV": -2.36, "lower_mark_eV": -3.4, "upper_mark_eV": -1.1}, "Rh 4d": {"electrons_per_atom": 8.2, "centre_eV": -3.49, "lower_mark_eV": -4.8, "upper_mark_eV": -1.8}}, "states_at_the_fermi_level_per_eV_per_atom": 0.64, "mean_states_per_eV_per_atom_in_ranges_from_the_fermi_level": {"−1.5 to 0 eV": 0.65, "−0.3 to 0 eV": 0.67, "0 to 0.3 eV": 0.75, "0 to 1.5 eV": 0.9}, "shares_at_the_fermi_level_percent": {"Hf 5d": 53, "Ni 3d": 21, "Rh 4d": 10, "the rest": 16}, "states_at_the_fermi_level_per_eV_per_atom_of_its_element": {"Hf 5d": 0.68, "Ni 3d": 0.41, "Rh 4d": 0.39}}, "structure": {"cell": {"a": 4.444, "b": 13.844, "c": 3.18}, "sites": [["Hf", "2a", 0, 0, 0], ["Hf", "4i", 0, 0.3275, 0], ["Ni", "4j", 0, 0.1518, 0.5], ["Rh", "2c", 0.5, 0, 0.5]], "relaxed_in": "r²SCAN", "starting_structure": "a calculated one from the Alexandria database"}, "ground_state": {"method": "r²SCAN", "program": "our DFT code", "energy_above_hull_meV_per_atom": 92, "magnetic_order": "none"}, "notes_on_the_results": {"notes": ["Within 1.5 eV of the Fermi level the density of states, per eV and atom and averaged over about 0.1 eV, is highest (1.22) at +0.60 eV. Within 1.5 eV of the Fermi level it is lowest (0.37) at −1.35 eV."]}, "run_times": {"this_property": ["Our DFT code, r²SCAN single point with density of states (6 atoms, 891 k-points, 5,376-point k-mesh for the density of states): 29 s on 16 vCPUs (AMD EPYC)."]}}